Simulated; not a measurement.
{"formula": "RbTiF4", "space_group": "Cmcm", "property": "Bader charges", "method": {"name": "r²SCAN+U (U = 1.4 eV on Ti), with Bader's analysis of the density", "program": "our DFT code", "known_error": "In our tests on over 100 crystals, our DFT code's and VASP's mean charges of an element differed by 0.01 e in the median, and by about 0.3 e at most, in perchlorates, where our DFT code's match a calculation with all the electrons."}, "notes": ["A Bader charge is not an oxidation state: in a salt it's usually smaller, and in an alloy it also counts how the atoms share the space.", "Our own script averages the atoms' charges, and gives any maximum of the density on a bond between two like atoms of a non-metal or metalloid to those atoms.", "The remaining notes are on the crystal's structure and ground state.", "In our tests on five chlorides and bromides, the gap in r²SCAN with a U was up to 1.5 eV too narrow. We have tested no fluoride, whose gap may be several eV too narrow.", "r²SCAN+U can choose the wrong magnetic order, or give one to a crystal that really has none.", "A U can give moments to a compound with one d electron that really has none, as it does the metal SrVO₃, and VO₂, whose ions really pair."], "structure": {"cell": {"a": 4.076, "b": 12.609, "c": 7.955}, "sites": [["Rb", "4c", 0, 0.2721, 0.25], ["Ti", "4a", 0, 0, 0], ["F", "4b", 0, 0.5, 0], ["F", "4c", 0, 0.0346, 0.25], ["F", "8f", 0, 0.1477, 0.5461]], "relaxed_in": "r²SCAN+U (U = 1.4 eV on Ti)", "starting_structure": "a calculated one, made by putting other elements into a structure from the Materials Project or the Crystallography Open Database and relaxing it with the learned potential PET-OMat"}, "values": {"mean_charges_e": {"Rb": 0.92, "Ti": 2.22, "F": -0.79}, "mean_basin_volumes_Å3": {"Rb": 25.6, "Ti": 8.1, "F": 16.1}}, "ground_state": {"method": "r²SCAN+U", "program": "our DFT code", "energy_above_hull_meV_per_atom": 0, "magnetic_order": "antiferromagnetic"}, "notes_on_the_results": {"notes": ["The basins leave out 4% of the cell, where the density is under 0.001 electrons per bohr³."]}, "run_times": {"this_property": ["Our DFT code, r²SCAN+U single point with Bader charges (24 atoms, 150 k-points, spin-polarised): 35 s on 16 vCPUs (AMD EPYC)."]}}